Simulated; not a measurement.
{"formula": "La6As3TeS2", "space_group": "C2/m", "property": "optical response and colour of a metal", "method": {"name": "r²SCAN+rVV10", "program": "dft", "known_error": "In our tests on 21 metals, its reflectance near 633 nm missed the measured one by 4 percentage points in the median, but by 19 to 28 in copper, TiN and AuAl₂, and in an earlier test by 38 in VN."}, "notes": ["The spectrum is that of independent particles, without local fields or spin–orbit coupling. The free electrons' damping isn't calculated, but taken as 0.1 eV. The transitions between bands are smeared by 0.1 eV, and their lifetimes, which would smooth peaks and dips, are left out.", "A reflectance is a flat surface's at normal incidence, and the colour is that of its mirror reflection in daylight. They and ε are means over polarisations. The film is free-standing and has that mean ε, and the sunlight is AM1.5G. The sphere is far smaller than the wavelength, and a value for a range is a mean over photon energy.", "r²SCAN+rVV10 misplaces the f levels of La, so the transitions from or to them are unreliable.", "The lowest plasmon is taken as the first energy at which ε₁ rises through zero with an ε₂ under 2, or under 5 if that zero is sharp. The strongest peak of energy loss can lie far higher."], "structure": {"cell": {"a": 18.861, "b": 4.328, "c": 8.684, "beta": 103.08}, "sites": [["La", "4i", 0.1672, 0, 0.083], ["La", "4i", 0.1734, 0, 0.5882], ["La", "4i", 0.4982, 0, 0.2324], ["As", "2a", 0, 0, 0], ["As", "4i", 0.3356, 0, 0.6681], ["Te", "2c", 0, 0, 0.5], ["S", "4i", 0.3313, 0, 0.1642]], "relaxed_in": "r²SCAN+rVV10", "starting_structure": "a calculated one from the Alexandria database"}, "values": {"unscreened_plasma_energy_of_free_electrons_eV": 3.78, "least_unscreened_plasma_energy_over_polarisations_eV": 3.58, "polarisation_of_plasmon_and_onset": "in the direction in which the crystal conducts best", "lowest_plasmon_eV": 1.45, "interband_onset_eV": null, "width_of_clear_window_above_plasmon_eV": 0.48, "reflectance_percent": {"450 nm": 27, "550 nm": 27, "633 nm": 18, "650 nm": 17}, "permittivity_at_633_nm": {"ε1": 6.0, "ε2": 1.4}, "interband_ε2": {"0.5 eV": 5.6, "0.75 eV": 1.7, "1 eV": 0.77, "1.25 eV": 0.48, "1.5 eV": 0.37, "2 eV": 1.4, "3 eV": 5.1, "5 eV": 7.4}, "colour_CIELAB": {"L*": 57, "a*": -9, "b*": -4, "C*": 10}, "sunlight_absorbed_by_an_opaque_piece_percent": 59, "daylight_through_a_10_nm_film_percent": 63, "width_of_hyperbolic_range_eV": 0.0, "absorption_of_a_small_sphere_in_water_um2_per_um3": {"400 to 700 nm": 9.1, "700 to 1350 nm": 22}, "mean_interband_ε2_from_800_to_2500_nm": 1.3}, "ground_state": {"method": "r²SCAN+rVV10", "program": "dft", "energy_above_hull_meV_per_atom": 27, "magnetic_order": "none"}, "notes_on_the_results": {"notes": ["The free electrons' plasma energy is 3.78 eV (4.1 at 4° from a, 3.7 along b and 3.6 nearly perpendicular to the ab plane). The plasmon is given for light polarised in the direction in which the crystal conducts best. With the transitions between bands, the lowest plasmon lies at 1.45 eV, where that polarisation's ε₁ rises through zero and ε₂, with the free electrons' part, is 0.84.", "Up to 8 eV, the mean ε₂ of the transitions between bands has local peaks of 6.2 at 2.6 eV and 8.4 at 4.5 eV. For light polarised in the direction in which the crystal conducts best, the ε₂ of the transitions between bands is already over 1 at 0.3 eV, the lowest energy that is looked at, so no onset is given. But it falls under 1 higher up. Counting only energies below 5 eV, it stays there longest from 0.77 eV, and that stretch ends at 1.93 eV. It stays under 1 from the plasmon up to 1.93 eV, which is a clear window of 0.48 eV.", "Between 0.5 and 5 eV, a small sphere of it in water absorbs with its most prominent peak at 1.26 eV, where its cross-section for each volume is 112 μm² per μm³ and ε is −3.5 + 1.1i for the polarisation that absorbs most. The sphere's plasmon needs ε₁ near −3.5 and a small ε₂.", "From 6.53 eV to 6.87 eV, ε₁ is negative for one polarisation and positive for another. But to count as hyperbolic it has to be larger in size than ε₂ in both, and no such range is 0.05 eV wide. Within that stretch it comes nearest at 6.75 eV, where ε is −0.87 + 8.4i at 47° from c and 0.83 + 7.9i at 34° from a."]}, "run_times": {"this_property": ["r²SCAN+rVV10 single point with independent-particle optics (12 atoms, 200 k-points, 100-point k-mesh for the optics, 237 bands, k·p interpolation between the k-points): 84 s on 16 vCPUs (AMD EPYC)."]}}